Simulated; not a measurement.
{"formula": "K2MnF6", "space_group": "Fm-3m", "property": "lattice thermal conductivity", "of": {"temperature_K": 600}, "method": {"name": "the phonons' Boltzmann equation with three-phonon, four-phonon and isotope scattering but none by spins, and wave-like tunnelling between branches, on forces from r²SCAN+U", "program": "The DFT code, phono3py 4.13 and FourPhonon 1.3, with our own scripts for the force constants", "known_error": "In our tests near 300 K, some in PBEsol, crystals that were too anharmonic for this method or had imaginary modes came out at 0.3 to 4 times the measured value."}, "notes": ["The crystal is taken as perfectly ordered, and any mixing of its elements on one kind of site, as in a solid solution, would usually lower the conductivity, and greatly if their masses differ widely.", "Wavevectors q are in the reciprocal axes of the conventional cell.", "The remaining notes are on the crystal's structure and ground state.", "In our tests on five chlorides and bromides, the gap in r²SCAN with a U was up to 1.5 eV too narrow. We have tested no fluoride, whose gap may be several eV too narrow.", "r²SCAN+U can choose the wrong magnetic order, or give one to a crystal that really has none."], "caution": "Some of these results are doubtful; see the notes after them.", "values": {"conductivity_W_per_m_K": null}, "structure": {"cell": {"a": 8.123}, "sites": [["K", "8c", 0.25, 0.25, 0.25], ["Mn", "4a", 0, 0, 0], ["F", "24e", 0.2228, 0, 0]], "relaxed_in": "r²SCAN+U (U = 1.7 eV on Mn)", "starting_structure": "a calculated one from the Materials Project"}, "ground_state": {"method": "r²SCAN+U", "program": "dft", "energy_above_hull_meV_per_atom": 5, "magnetic_order": "antiferromagnetic", "kind_of_order_is_decided_in_this_method": false}, "notes_on_the_results": {"notes": ["The conductivity isn't settled, since at 600 K the calculated widths of its phonons are on average 42.7% of their frequencies, counting none as over 100%, and we trust this perturbation theory only up to 8%. Without four-phonon scattering, whose calculated rates are unsure once they are so high, the mean width would be 11.1%. The fitted force constants give no imaginary phonon.", "The solution itself came to 0.75 W/(m K), as a mean over directions. That and the figures below may be far off, and count as no values. In our tests, crystals that were too anharmonic mostly came out at 0.4 to 0.9 times their measured conductivities, but CuI at 4 times. The force constants were fitted to the forces in 28 randomly displaced supercells, with Born charges found by perturbation theory with PBEsol+U, on the crystal as relaxed in that, with a U of 3.9 eV on Mn.", "The forces are those of the antiferromagnetic state that was calculated, at 0 K. Its spins then have less symmetry than the crystal, so the fit averages the force constants over their domains, and misses the harmonic forces by 0.6%. Heat that the spins carry is left out, and so is their scattering of phonons. That scattering would lower the lattice's part, above all where the spins are disordered. In our test at 300 K, MnF₂, MnO and MnTe, and NiO and Fe₂O₃ with a U, came out at 0.7 to 1.4 times their measured conductivities, but Cr₂O₃ at 3.4 times.", "The heat capacity is 2.64 MJ/(m³ K). In displacements as large as classical thermal motion's, the cubic forces are 27% of the harmonic ones. The strongest bonds set that figure, which says little of a loosely held atom. Over all the modes, most of which carry little heat, the phonons' widths are on average 42.7% of their frequencies, and would be 11.1% without four-phonon scattering. Four-phonon collisions make 43% of the scattering of those that carry the heat.", "Half of the heat is carried by phonons below 33 cm⁻¹, and nine tenths below 95, in a spectrum that reaches 688 and whose widest gap runs from 341 to 510. Half is carried by free paths of over 3.4 nm, in modes that hold 0.49% of the heat capacity. Half is carried by phonons that are faster than 1.9 km/s, and half by those that live longer than 1.2 ps. These medians follow whichever modes still carry the heat, so more scattering can raise them.", "By frequency, in steps of 50 cm⁻¹ from zero, the shares of the heat are 73, 17, 2, 1, 0, 1 and 1%, with 5% above 350. By branch, counted from the lowest at each wavevector, the first 6 carry 31, 30, 24, 1, 0 and 4%, and the other 21 together 10%.", "These are the 8 modes with the largest shares of the heat on this mesh of 1,331 wavevectors, each with its number of equivalent wavevectors, its frequency, speed and lifetime, and their joint share: branch 3 at q = (1/11, 1/11, 1/11), ×8, 23 cm⁻¹, 3.5 km/s, 4.3 ps, 9.3%; branch 1 at q = (2/11, 2/11, 0), ×12, 19 cm⁻¹, 1.8 km/s, 9.1 ps, 5.7%; branch 3 at q = (2/11, 0, 0), ×6, 26 cm⁻¹, 3.4 km/s, 3.5 ps, 4.9%; branch 1 at q = (1/11, 1/11, 1/11), ×8, 12 cm⁻¹, 1.9 km/s, 8.3 ps, 4.9%; branch 2 at q = (1/11, 1/11, 1/11), ×8, 12 cm⁻¹, 1.9 km/s, 8.3 ps, 4.9%; branch 3 at q = (3/11, 1/11, 1/11), ×24, 43 cm⁻¹, 3.3 km/s, 1.1 ps, 4.3%; branch 1 at q = (3/11, 1/11, 1/11), ×24, 24 cm⁻¹, 2.0 km/s, 3.0 ps, 4.2%; branch 2 at q = (3/11, 1/11, 1/11), ×24, 24 cm⁻¹, 1.9 km/s, 2.4 ps, 3.0%. The modes nearest Γ also stand for the longer waves that the mesh misses, so their shares, and those of the lowest frequencies, depend on the mesh. The four-phonon rates are sampled at random, so the lifetime and share of a mode that is scattered mostly that way can be far off.", "It would be 54% higher without four-phonon scattering, the same with one isotope of each element, and the same by relaxation times. Tunnelling between modes gives 74% of it, or 0.55 W/(m K), which is left out of the shares of the heat above. Our own correction for the longest sound waves, which phono3py's mesh samples poorly, gives 4% of the conductivity. In grains of 100 nm, whose walls scatter every phonon, it is 0.73 W/(m K), or 97% as much. That includes 0.55 W/(m K) of tunnelling, which was calculated again with the walls' scattering added to the modes' widths. Of the heat in those grains, tunnelling aside, half is carried below 34 cm⁻¹ and nine tenths below 106, and the lowest three branches carry 85%. Tunnelling isn't calculated again for the mean values without four-phonon scattering and with one isotope of each element, but is held at 0.55 W/(m K).", "By the fitted force constants, the lowest optical mode at Γ is 59 cm⁻¹, with 100% of its kinetic energy on F; and the lowest mode of the waves that double the cell, at L, is 46 cm⁻¹, moving the atoms mostly across the wavevector, with 50% of its kinetic energy on F, 27% on Mn and 24% on K. A mode can be low because its atoms are heavy, so these shares needn't show which atom is held most loosely.", "At 600 K its phonons are strongly damped. Heat then also shifts their frequencies, which is left out, and can change the value by a third or more.", "A separate calculation of its harmonic spectrum, by frozen waves, found no imaginary mode at its own wavevectors.", "The remaining notes are on the crystal's structure and ground state.", "The crystal lies 5 meV per atom above another structure of this formula, one built by analogy with a form of K₂TcF₆, in space group P-3m1.", "The magnetic order is undecided, since the lowest states are too close to rank with confidence.", "The gap depends on the order: in r²SCAN+U and on the same k-points, another state, with a net moment of 3.0 μB per formula unit, has a gap that is 0.08 eV narrower."]}, "run_times": {"this_property": ["Drawing of randomly displaced supercells: 1 s on 4 vCPUs (AMD EPYC).", "r²SCAN+U single point, 32 runs (spin-polarised): from 12 s (54 atoms, 6 k-points) to 44 s (90 atoms, 2×2×2 k-mesh) on 16 vCPUs, summing to 13 min.", "PBEsol+U single point, 2 runs (18 atoms, spin-polarised): 8 s (36 k-points) and 19 s (150 k-points) on 4 vCPUs (AMD EPYC).", "PBEsol+U relaxation (18 atoms, 36 k-points, spin-polarised, 5 steps): 17 s on 4 vCPUs (AMD EPYC).", "PBEsol+U single point with band energies, 3 runs (18 atoms, 150 k-points, spin-polarised): from 10 s (bands at 19 k-points) to 14 s (bands at 65 k-points) on 16 vCPUs (AMD EPYC), summing to 34 s.", "PBEsol+U DFPT permittivity and Born charges with their ground state (18 atoms, 36 k-points, further k-points of its own for the field's response, spin-polarised): 15 s on 16 vCPUs (AMD EPYC).", "phono3py and FourPhonon, phonon Boltzmann transport with three-phonon scattering and randomly sampled four-phonon processes, after a fit of force constants to given forces (9 atoms, 1,331 three-phonon q-points): 64 s on 16 vCPUs (AMD EPYC).", "Together these used 4.1 vCPU-hours."]}}